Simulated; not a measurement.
{"formula": "Na2YMoO4(PO4)", "space_group": "Ibca", "property": "Bader charges", "method": {"name": "r²SCAN, with Bader's analysis of the density", "program": "our DFT code", "known_error": "In our tests on over 100 crystals, our DFT code's and VASP's mean charges of an element differed by 0.01 e in the median, and by about 0.3 e at most, in perchlorates, where our DFT code's match a calculation with all the electrons."}, "notes": ["Sites are numbered by element in the order of the structure's list, and are given only where an element's atoms differ by 0.05 e or more.", "A Bader charge is not an oxidation state: in a salt it's usually smaller, and in an alloy it also counts how the atoms share the space.", "Our own script averages the atoms' charges, and gives any maximum of the density on a bond between two like atoms of a non-metal or metalloid to those atoms.", "The remaining notes are on the crystal's structure and ground state.", "In a wide-gap oxide of Ti, V, Nb, Ta, Mo or W, the gap in r²SCAN is typically 0 to 15% below the measured edge of absorption, by our tests."], "values": {"mean_charges_e": {"Na": 0.91, "Y": 2.32, "Mo": 2.71, "P": 3.88, "O": -1.34}, "charges_of_unlike_sites_e": {"O1": -1.08, "O2": -1.57, "O3": -1.13, "O4": -1.58}, "mean_basin_volumes_Å3": {"Na": 9.9, "Y": 11.7, "Mo": 11.2, "P": 2.7, "O": 17.5}}, "structure": {"cell": {"a": 6.89, "b": 12.099, "c": 17.914}, "sites": [["Na", "16f", 0.0089, 0.0515, 0.154], ["Y", "8d", 0.25, 0.3212, 0], ["Mo", "8e", 0, 0.25, 0.3212], ["P", "8d", 0.25, 0.0684, 0], ["O", "16f", 0.0377, 0.1302, 0.7679], ["O", "16f", 0.075, 0.1474, 0.0075], ["O", "16f", 0.2088, 0.2276, 0.378], ["O", "16f", 0.2384, 0.0072, 0.5686]], "relaxed_in": "r²SCAN", "starting_structure": "a calculated one from the Materials Project"}, "ground_state": {"method": "r²SCAN", "program": "our DFT code", "energy_above_hull_meV_per_atom": 22, "magnetic_order": "none"}, "run_times": {"this_property": ["Our DFT code, r²SCAN single point with Bader charges (52 atoms, 72 k-points): 51 s on 16 vCPUs (AMD EPYC)."]}}